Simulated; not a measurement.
{"formula": "BaPd12Si6", "space_group": "R-3m", "property": "optical response and colour of a metal", "method": {"name": "r²SCAN", "program": "dft", "known_error": "In our tests on 21 metals, its reflectance near 633 nm missed the measured one by 4 percentage points in the median, but by 19 to 28 in copper, TiN and AuAl₂, and in an earlier test by 38 in VN."}, "notes": ["The spectrum is that of independent particles, without local fields or spin–orbit coupling. The free electrons' damping isn't calculated, but taken as 0.1 eV. The transitions between bands are smeared by 0.1 eV, and their lifetimes, which would smooth peaks and dips, are left out.", "A reflectance is a flat surface's at normal incidence, and the colour is that of its mirror reflection in daylight. They and ε are means over polarisations. The film is free-standing and has that mean ε, and the sunlight is AM1.5G. The sphere is far smaller than the wavelength, and a value for a range is a mean over photon energy. The dip is the lowest clear local minimum from 390 to 750 nm, and its place is only rough.", "The lowest plasmon is taken as the first energy at which ε₁ rises through zero with an ε₂ under 2, or under 5 if that zero is sharp. The strongest peak of energy loss can lie far higher. Over 8 eV ε₁ often grazes zero, so the plasmon can be many eV wide, and another zero could have counted. Its energy hasn't been tested against measurement."], "values": {"unscreened_plasma_energy_of_free_electrons_eV": 3.14, "least_unscreened_plasma_energy_over_polarisations_eV": 2.92, "polarisation_of_plasmon_and_onset": "along c", "lowest_plasmon_eV": 16.1, "interband_onset_eV": null, "reflectance_percent": {"450 nm": 43, "550 nm": 52, "633 nm": 48, "650 nm": 48}, "permittivity_at_633_nm": {"ε1": 1.4, "ε2": 15}, "dip_in_reflectance": {"wavelength_nm": 630, "reflectance_percent": 48}, "interband_ε2": {"0.5 eV": 64, "0.75 eV": 40, "1 eV": 27, "1.25 eV": 21, "1.5 eV": 20, "2 eV": 15, "3 eV": 9.2, "5 eV": 6.8}, "colour_CIELAB": {"L*": 76, "a*": -6, "b*": 7, "C*": 9}, "sunlight_absorbed_by_an_opaque_piece_percent": 45, "daylight_through_a_10_nm_film_percent": 29, "width_of_hyperbolic_range_eV": 0.0, "absorption_of_a_small_sphere_in_water_um2_per_um3": {"400 to 700 nm": 21, "700 to 1350 nm": 6.8}, "mean_interband_ε2_from_800_to_2500_nm": 32}, "structure": {"cell": {"a": 11.266, "c": 8.511}, "sites": [["Ba", "3a", 0, 0, 0], ["Pd", "18g", 0.3719, 0, 0.5], ["Pd", "18h", 0.0916, 0.9084, 0.3601], ["Si", "18h", 0.1437, 0.8563, 0.6147]], "relaxed_in": "r²SCAN", "starting_structure": "a calculated one from the Alexandria database"}, "ground_state": {"method": "r²SCAN", "program": "dft", "energy_above_hull_meV_per_atom": 10, "magnetic_order": "none"}, "notes_on_the_results": {"notes": ["The free electrons' plasma energy is 3.14 eV (2.9 across c and 3.5 along c). The plasmon is given for light polarised along c, where the crystal conducts best. That polarisation's ε₁ first rises through zero at 2.77 eV, but with an ε₂ of 8.8 that is too damped to count as a plasmon. The lowest zero that is sharp, or has little loss, is the plasmon at 16.10 eV.", "For light polarised along c, the ε₂ of the transitions between bands is already over 1 at 0.3 eV, the lowest energy that is looked at, so no onset is given. A clear window, in which it stays under 1 just above the plasmon, is looked for only where the plasmon lies under 5 eV.", "At 633 nm, by axis, ε is 2.9 + 16i across c and −1.6 + 12i along c.", "The absorption of a small sphere of it in water has no strong, clear peak between 0.5 and 5 eV, but rises to 59 μm² per μm³ by 5 eV. The sphere's plasmon needs ε₁ near −3.5 and a small ε₂.", "From 1.35 eV to 2.17 eV, ε₁ is negative for one polarisation and positive for another, and that is the widest of several such stretches. But to count as hyperbolic it has to be larger in size than ε₂ in both, and no such range is 0.05 eV wide. Within that stretch it comes nearest at 1.93 eV, where ε is 2.5 + 16i across c and −1.8 + 12i along c."]}, "run_times": {"this_property": ["r²SCAN single point with independent-particle optics (19 atoms, 6×6×6 k-mesh, 285 bands, k·p interpolation between the k-points): 5.8 min on 4 vCPUs (Intel Xeon)."]}}